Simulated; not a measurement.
{"formula": "KAlGe3O8", "space_group": "Cm", "property": "refractive index and optical absorption", "method": {"name": "r²SCAN by independent particles, moved to HSE06's gap, without excitons, local fields, phonons or spin–orbit coupling", "program": "dft", "known_error": "In our tests on 54 crystals with direct gaps over 1.2 eV, it missed the refractive index measured below the gap by 3% on average, while Abbe numbers were about a quarter too high, and absorption near the edge was often only half the measured."}, "notes": ["The remaining notes are on the crystal's structure and ground state.", "The gap in r²SCAN is typically 20 to 30% too narrow, by our tests."], "structure": {"cell": {"a": 13.632, "b": 2.877, "c": 9.69, "beta": 134.52}, "sites": [["K", "2a", 0, 0, 0], ["Al", "2a", 0.1474, 0, 0.8161], ["Ge", "2a", 0.3331, 0, 0.4878], ["Ge", "2a", 0.6605, 0, 0.5206], ["Ge", "2a", 0.8413, 0, 0.1739], ["O", "2a", 0.0369, 0, 0.3772], ["O", "2a", 0.2941, 0, 0.6443], ["O", "2a", 0.3316, 0, 0.2943], ["O", "2a", 0.3481, 0, 0.0536], ["O", "2a", 0.6526, 0, 0.9534], ["O", "2a", 0.6616, 0, 0.707], ["O", "2a", 0.6981, 0, 0.3583], ["O", "2a", 0.954, 0, 0.6228]], "relaxed_in": "r²SCAN", "starting_structure": "a guess, made by putting other elements into another crystal's structure, and relaxing or resizing it with learned potentials"}, "values": {"refractive_index_at_long_wavelengths": 1.8, "electronic_permittivity": 3.25, "refractive_index_at_589_nm": 1.82, "refractive_index_at_589_nm_by_polarisation": {"nearly perpendicular to the bc plane": 1.8, "at 10° from c": 1.81, "along b": 1.85}, "birefringence_at_long_wavelengths": 0.054, "birefringence_at_589_nm": 0.055, "abbe_number": 61, "onset_of_direct_absorption_at_1_per_μm_eV": 5.65, "onset_above_band_gap_eV": 0.54, "onset_of_direct_absorption_at_10_per_μm_eV": 6.39, "direct_absorption_at_589_nm_per_μm": 0, "efficiency_of_an_ideal_solar_cell_0.5_μm_thick_by_direct_absorption_percent": 0.0}, "ground_state": {"method": "r²SCAN", "program": "dft", "energy_above_hull_meV_per_atom": 0, "magnetic_order": "none"}, "notes_on_the_results": {"notes": ["Every transition is moved up by 1.15 eV, which makes the least direct gap 5.11 eV, as in HSE06. That is also its band gap.", "The transition across r²SCAN's least direct gap, at Γ, is weak: its Kane energy 2|p|²/m is 0.10 eV, as a mean over polarisations. The first transition at that point whose mean Kane energy is 1 eV or more lies 0.52 eV higher.", "Direct absorption that is under 1 per μm, but can still matter in a thick piece, begins at the least direct gap of 5.11 eV.", "Some polarisation reaches 1 per μm at 5.59 eV, and at 5.80 eV all of them do, a spread of 0.22 eV. The first polarisation lies perpendicular to the bc plane and the last along b, 90° apart.", "The onsets share the error of HSE06's gap. In our tests on crystals other than halides to which it gave 4 to 6 eV, HSE06 missed 14 measured band gaps by 0.4 eV on average, nearly always too narrow, and 28 edges of absorption by as much, either way."]}, "run_times": {"this_property": ["HSE06 single point with band energies (13 atoms, 48 k-points, bands at 2 k-points): 22 s on 16 vCPUs (Intel Xeon).", "r²SCAN single point with independent-particle optics (13 atoms, 135 k-points, 84 bands, k·p interpolation between the k-points): 32 s on 4 vCPUs (AMD EPYC).", "r²SCAN single point with independent-particle optics (13 atoms, 135 k-points, 1 k-point for the optics, 21 empty bands): 14 s on 4 vCPUs (AMD EPYC).", "Together these used 8.9 vCPU-minutes."]}}